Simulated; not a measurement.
{"formula": "Ru3RhAl4", "space_group": "P4/mmm", "property": "Mössbauer parameters", "of": {"nucleus": "99Ru"}, "method": {"name": "r²SCAN", "program": "dft", "known_error": "In our tests its isomer shifts missed 11 measured ones by 0.06 mm/s on average, of a range of 1.9."}, "notes": ["The parameters are for atoms at rest. Velocities are for the γ ray of 89.4 keV. The coupling is eQVzz, for the excited level's tabulated quadrupole moment Q of +231 mb (Stone, IAEA, INDC(NDS)-0833, 2021). A site's number counts its element's sites in the structure's order.", "The isomer shift is against Ru metal, from the density at the nucleus by a straight line that is fitted to the measured shifts of 11 sites. Four of those are complex ions, which we calculated in salts of our own choice. We haven't compared this nucleus's calculated couplings with measured ones."], "caution": "Some of these results are doubtful; see the notes after them.", "structure": {"cell": {"a": 2.978, "c": 11.944}, "sites": [["Ru", "1a", 0, 0, 0], ["Ru", "2g", 0, 0, 0.2499], ["Rh", "1b", 0, 0, 0.5], ["Al", "2h", 0.5, 0.5, 0.1247], ["Al", "2h", 0.5, 0.5, 0.3719]], "relaxed_in": "r²SCAN", "starting_structure": "a calculated one from the Alexandria database"}, "values": {"sites": {"Ru1": {"isomer_shift_mm_per_s": -0.38, "quadrupole_coupling_mm_per_s": -0.01}, "Ru2": {"isomer_shift_mm_per_s": -0.39, "quadrupole_coupling_mm_per_s": 0.1, "Vzz_1e21_V_per_m2": 1.35, "asymmetry": 0, "Vzz_axis": "along c"}}, "mean_isomer_shift_mm_per_s": -0.39}, "ground_state": {"method": "r²SCAN", "program": "dft", "energy_above_hull_meV_per_atom": 9, "magnetic_order": "none"}, "notes_on_the_results": {"notes": ["At Ru1, a coarser mesh of k-points changes the quadrupole coupling by 0.01 mm/s.", "So its gradient, in 10²¹ V/m², isn't given as a value: Vzz = −0.092 along c and η = 0.", "By Löwdin's projections, Ru1's d orbitals hold 7.60 electrons, and dxy + dx²−y² − (dxz + dyz)/2 − dz² is −0.01, with z along the axis of Vzz; Ru2's d orbitals hold 7.63 electrons, and dxy + dx²−y² − (dxz + dyz)/2 − dz² is −0.02, with z along the axis of Vzz. These counts move charge from anions to cations, so they compare only between sites with like neighbours, and to about 0.03 electron. A positive imbalance makes Vzz more positive, but uneven p orbitals, which aren't counted, often outweigh it.", "The remaining notes are on the crystal's structure and ground state.", "Another structure of this formula, one built by analogy with a form of RhIr₃Al₄, in space group I4/mmm, lies 7 meV per atom below the crystal."]}, "run_times": {"this_property": ["r²SCAN single point with electric field gradients (8 atoms, 3,610 k-points): 10 s on 16 vCPUs (AMD EPYC).", "r²SCAN single point with electric field gradients (8 atoms, 1,734 k-points): 19 s on 4 vCPUs (AMD EPYC).", "r²SCAN single point (8 atoms, 864 k-points): 15 s on 4 vCPUs (AMD EPYC).", "Together these used 4.9 vCPU-minutes."]}}